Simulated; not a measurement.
{"formula": "BaMnO3", "space_group": "R-3m", "property": "band gap and magnetic moments under pressure", "method": {"name": "r²SCAN+U (U = 1.7 eV on Mn), from cells of slightly less and more volume with the shape and atoms relaxed, at 0 K", "program": "dft", "known_error": "In our tests of r²SCAN on nine mostly stiff crystals without moments, the gap's dE/d ln V was on average 1.0 eV from the measured one and its dE/dP 7 meV per GPa, though a soft crystal's error per GPa can be many times that, and those tests say nothing of a magnet's slopes."}, "notes": ["The remaining notes are on the crystal's structure and ground state.", "In our tests on oxides, the gap in r²SCAN with a U missed measured ones by 0.5 eV on average, and was about as often too wide as too narrow.", "r²SCAN+U can choose the wrong magnetic order, or give one to a crystal that really has none."], "structure": {"cell": {"a": 5.673, "c": 20.963}, "sites": [["Ba", "3a", 0, 0, 0], ["Ba", "6c", 0, 0, 0.2193], ["Mn", "3b", 0, 0, 0.5], ["Mn", "6c", 0, 0, 0.3813], ["O", "9e", 0.5, 0, 0], ["O", "18h", 0.1469, 0.8531, 0.5585]], "relaxed_in": "r²SCAN+U (U = 1.7 eV on Mn)", "starting_structure": "a calculated one from the Materials Project"}, "values": {"gap_slope_with_pressure_meV_per_GPa": 31.0, "gap_slope_with_log_volume_eV": -3.64, "least_direct_gap_slope_with_log_volume_eV": -2.57, "log_moment_slope_with_log_volume": 0.42, "hydrostatic_bulk_modulus_GPa": 117}, "ground_state": {"method": "r²SCAN+U", "program": "dft", "energy_above_hull_meV_per_atom": 0, "band_gap_eV": 2.37, "magnetic_order": "antiferromagnetic"}, "notes_on_the_results": {"notes": ["With 2% less and more volume (steps of 0.02 in ln V), and the shape and atoms relaxed, in the same magnetic order, the pressure changes by +2.47 and −2.23 GPa, which is a bulk modulus of 117 GPa. Each 1% of volume changes a by 0.35% and c by 0.30%.", "The r²SCAN+U gap changes by +74 meV when squeezed and by −71 meV when stretched, so dE/d ln V is −3.64 eV and dE/dP is 31.0 meV per GPa.", "The least direct gap changes by +52 meV when squeezed and by −51 meV when stretched, so its dE/d ln V is −2.57 eV and its dE/dP is 21.9 meV per GPa.", "The integral of the spin density's size, which is 0.65 μB per atom, changes by −0.83% when squeezed and by +0.84% when stretched, so d ln m/d ln V is 0.42."]}, "run_times": {"this_property": ["r²SCAN+U relaxation in a fixed cell, 5 runs (30 atoms, 98 k-points, spin-polarised): from 16 s (1 step) to 34 s (5 steps) on 16 vCPUs (AMD EPYC), summing to 2.1 min.", "r²SCAN+U single point with band energies, 3 runs (30 atoms, 98 k-points, bands at 18 k-points, spin-polarised): 15 to 20 s each on 16 vCPUs (AMD EPYC), summing to 54 s.", "Together these used 48 vCPU-minutes."]}}